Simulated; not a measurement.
{"formula": "InAsSe3", "space_group": "C2/m", "property": "Seebeck coefficient against doping and temperature", "of": {"carriers": "electrons"}, "method": {"name": "Boltzmann equation at a constant relaxation time, on r²SCAN's bands with spin–orbit coupling and without rVV10", "program": "The DFT code and BoltzTraP2 26.3.1", "known_error": "In our tests on 18 doped crystals with gaps under 1 eV in r²SCAN, it missed 76 measured coefficients by 24 μV/K in the median, and nine in ten by under 100. Our checks add no k-points between the lines that a note describes, so a value can occasionally be off by several times what they show, above all where many bands cross near an edge, as in a supercell."}, "notes": ["The undoped values hang on the gap, and the coefficient above all on the assumption that electrons and holes have the same relaxation time. At 300 K they hold only for a perfect crystal, since a real one's defects can outnumber so few carriers.", "Each mass is that of one parabolic band with as many electrons and the same conductivity or Seebeck coefficient. Those are of the electrons alone, and count the undoped crystal's own among them.", "While one sign of carrier conducts, the coefficient depends on how the relaxation time changes with energy, and not on its length. The second set of values has scattering in proportion to the density of states, which in doped crystals missed measurements by more, nearly always falling short, and sometimes had the wrong sign.", "The highest power factor is sought among the dopings of 10¹⁷ to 10²¹ per cm³ that give the coefficient the carriers' own sign, and leave the Fermi level within 0.5 eV of the gap.", "Doping only moves the Fermi level in the static crystal's bands, which is crude at 10²¹ per cm³. Phonon drag and polarons are left out, and whether the crystal can be so doped or so heated isn't calculated."], "caution": "Some of these results are doubtful; see the notes after them.", "structure": {"cell": {"a": 16.908, "b": 3.679, "c": 10.614, "beta": 117.26}, "sites": [["In", "4i", 0.1568, 0, 0.3894], ["As", "4i", 0.441, 0, 0.2337], ["Se", "4i", 0.1451, 0, 0.9233], ["Se", "4i", 0.3182, 0, 0.4097], ["Se", "4i", 0.4313, 0, 0.8148]], "relaxed_in": "r²SCAN+rVV10", "starting_structure": "a calculated one from the Alexandria database"}, "values": {"net_doping_per_cm3": [1e+18, 1e+19, 1e+20, 1e+21], "seebeck_coefficient_microvolt_per_K": {"300 K": [-428, -235, -82, null], "600 K": [-252, -311, -145, null], "900 K": [-136, -210, -184, -54]}, "seebeck_coefficient_with_scattering_by_density_of_states_microvolt_per_K": {"300 K": [-384, -192, -47, null], "600 K": [-351, -267, -98, null], "900 K": [-239, -244, -139, -21]}, "seebeck_coefficient_by_axis_microvolt_per_K": {"best conducting": {"300 K": [-429, -236, -85, null], "600 K": [-205, -313, -152, null], "900 K": [-101, -192, -194, null]}, "second": {"300 K": [-424, -231, -74, null], "600 K": [-431, -304, -120, null], "900 K": [-321, -293, null, null]}, "third": {"300 K": [-430, -235, null, null], "600 K": [null, null, null, null], "900 K": [null, null, null, null]}}, "conductivity_over_relaxation_time_1e18_per_ohm_m_s": {"300 K": [0.099, 0.98, 9.2, null], "600 K": [0.25, 0.95, 8.7, null], "900 K": [1.3, 1.7, 8.2, null]}, "conductivity_over_relaxation_time_by_axis_1e18_per_ohm_m_s": {"best conducting": {"300 K": [0.22, 2.2, 21, null], "600 K": [0.6, 2.1, 20, null], "900 K": [3.4, 4.1, 20, null]}, "second": {"300 K": [0.074, 0.74, 6.5, null], "600 K": [0.14, 0.66, 5.6, null], "900 K": [0.61, 0.89, 4.7, null]}, "third": {"300 K": [0.006, 0.06, 0.55, null], "600 K": [null, null, null, null], "900 K": [null, null, null, null]}}, "undoped_seebeck_coefficient_microvolt_per_K": {"300 K": -293, "600 K": null, "900 K": -125}, "undoped_seebeck_coefficient_with_scattering_by_density_of_states_microvolt_per_K": {"300 K": -687, "600 K": -340, "900 K": -237}, "undoped_seebeck_coefficient_by_axis_microvolt_per_K": {"best conducting": {"300 K": -171, "600 K": -98, "900 K": -88}, "second": {"300 K": -801, "600 K": -453, "900 K": -324}, "third": {"300 K": null, "600 K": null, "900 K": null}}, "undoped_conductivity_over_relaxation_time_1e18_per_ohm_m_s": {"300 K": 0.0015, "600 K": 0.22, "900 K": 1.3}, "undoped_conductivity_over_relaxation_time_by_axis_1e18_per_ohm_m_s": {"best conducting": {"300 K": 0.0037, "600 K": 0.53, "900 K": 3.3}, "second": {"300 K": 0.00083, "600 K": 0.11, "900 K": 0.59}, "third": {"300 K": null, "600 K": null, "900 K": null}}, "undoped_carriers_of_each_sign_per_cm3": {"300 K": 1.1e+16, "600 K": 1.7e+18, "900 K": 1.1e+19}, "fermi_level_above_the_conduction_band_bottom_eV": {"300 K": [-0.07, 0.0, 0.12, null], "600 K": [-0.14, -0.06, 0.1, 0.5], "900 K": [-0.14, -0.1, 0.06, 0.48]}, "conductivity_mass_in_electron_masses": {"300 K": [0.28, 0.29, 0.31, null], "600 K": [0.3, 0.31, 0.32, null], "900 K": [0.33, 0.33, 0.35, null]}, "seebeck_mass_in_electron_masses": {"300 K": [0.6, 0.6, 0.62, null], "600 K": [0.61, 0.61, 0.63, null], "900 K": [0.62, 0.62, 0.62, 0.61]}, "highest_power_factor_over_relaxation_time_1e10_W_per_m_K2_s": {"300 K": 6.8, "600 K": null, "900 K": null}, "doping_at_that_power_factor_per_cm3": {"300 K": 4e+19, "600 K": null, "900 K": null}, "seebeck_coefficient_at_that_power_factor_microvolt_per_K": {"300 K": -131, "600 K": null, "900 K": null}, "gap_of_these_bands_eV": 0.43}, "ground_state": {"method": "r²SCAN+rVV10", "program": "dft", "energy_above_hull_meV_per_atom": 102, "magnetic_order": "none"}, "notes_on_the_results": {"notes": ["The undoped crystal's own electrons and holes change the coefficient by 10 μV/K or more up to 10¹⁹ per cm³ at 600 K and up to 10¹⁹ at 900 K, and the second set's often at heavier doping and lower temperature too. Those values hang on the gap, and on giving electrons and holes the same relaxation time. r²SCAN usually makes a gap too narrow. HSE06 gives these bands a gap of 0.87 eV.", "The bands have a gap of 0.43 eV, against a gap of 0.44 eV without spin–orbit coupling.", "Within 0.3 eV of their bottom, the conduction bands have minima at the zone-boundary point k = (1, 0, −0.5) (one valley). Here k is in the reciprocal axes of the conventional cell. Valleys with a barrier of under 15 meV between them count as one. Where two bands cross, the interpolation can make the crossing look like a valley.", "The sums count the calculated bands' states within 1.2 eV of the band edges, with BoltzTraP2's limit on the Fermi function's argument (fd._FD_XMAX) set to 60. For the second set, our script finds the mean squared velocity at each energy in bins of 0.005 meV, on up to eight randomly shifted k-meshes.", "BoltzTraP2 interpolated the bands from 1,873 k-points that symmetry leaves distinct, and misses further points near the edges by about 1 meV. The crystal's lattice planes lie up to 9.4 Å apart, so each k-point near a band edge was put on a line of 16 across the zone, at right angles to those planes. As a check, the sums were repeated with lines of half as many, and with a Fourier series that is smoother from one line to the next, each time with other random shifts. That changes the given tables of Seebeck coefficients and conductivities by 5% or less, with a coefficient's size taken as at least 86 μV/K and at most 500. Any that it changes by over 5%, or doesn't give, is null, as is an axis's coefficient wherever its conductivity is. So is any mass or power factor that rests on one, or itself changes by over 10%, or whose best doping isn't settled.", "A Seebeck coefficient is also null where the Fermi level would lie over 0.5 eV beyond the gap, which wasn't calculated.", "The values without an axis are for grains of all orientations side by side. In so low a symmetry the axes are the conductivity's principal ones, which are found anew at each doping and temperature. It can conduct under 5% as well along the third as it does at best, so the coefficient there is of little use, and a few carriers of the other sign can set it.", "The remaining notes are on the crystal's structure and ground state.", "In r²SCAN+rVV10, a gap as narrow as this crystal's is often half the real one, or less."]}, "run_times": {"this_property": ["r²SCAN single point, 2 runs (10 atoms): 11 s (36 k-points) and 21 s (144 k-points) on 4 vCPUs (AMD EPYC).", "r²SCAN single point with band energies, 2 runs (10 atoms, 81 k-points): 9 s (bands at 52 k-points) and 15 s (bands at 132 k-points) on 16 vCPUs (AMD EPYC).", "r²SCAN single point with band energies, 3 runs (10 atoms, 81 k-points, bands at 10 k-points): 13 to 17 s each on 4 vCPUs (AMD EPYC), summing to 44 s.", "r²SCAN+SOC single point with band energies, 3 runs (10 atoms, 81 k-points): from 25 s (bands at 43 k-points) to 67 s (bands at 219 k-points) on 16 vCPUs, summing to 2.1 min.", "r²SCAN+SOC single point with band energies, 7 runs (10 atoms, 81 k-points): from 1.9 min (bands at 224 k-points) to 3.1 min (bands at 225 k-points) on 16 vCPUs (Intel Xeon), summing to 17 min.", "BoltzTraP2, band interpolation and Boltzmann transport, 3 runs (10 atoms, 8 bands): from 12 s (941 irreducible k-points) to 23 s (1,873 irreducible k-points) on 4 vCPUs (AMD EPYC), summing to 54 s.", "BoltzTraP2, band interpolation and search for valleys (10 atoms, 8 bands, 305 irreducible k-points): 3 s on 4 vCPUs (Intel Xeon).", "Together these used 5.3 vCPU-hours."]}}